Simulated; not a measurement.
{"title": "A matched pair for the selective deposition of Mo: Mo(PhEt)₂, with SiMe₂(NMe₂)₂ as the inhibitor, on TiN(100) and on Al₂O₃", "precursor": "Mo(PhEt)₂ [bis(ethylbenzene)molybdenum]", "inhibitor": "SiMe₂(NMe₂)₂ [bis(dimethylamino)dimethylsilane]", "co-reactant": "H₂ [hydrogen]", "series": ["Selective deposition: each precursor, after SiMe₂(NMe₂)₂ [bis(dimethylamino)dimethylsilane], on two surfaces. The first is bare TiN(100), and the second is amorphous Al₂O₃ with 7.2 OH per nm²", "Selective deposition: Mo(PhEt)₂ [bis(ethylbenzene)molybdenum], after each inhibitor, on two surfaces. The first is bare TiN(100), and the second is amorphous Al₂O₃ with 7.2 OH per nm²"], "method": "Plane-wave PAW DFT, on periodic slabs. Learned potentials quenched any glass and proposed the poses and paths, and r²SCAN+rVV10 refined the lowest, so it gives the structures, bond lengths and charges. The other functionals' energies are single points on those structures, with hybrids only where the slab has a gap. A lower pose or path may exist, and only a few sorts of first reaction were searched. On a layer those were up to three sorts at what is left of the surface, and one attack on the inhibitor.", "known_errors": "Such calculations failed our test of whether they predict a measured selectivity. A kinetic rule, which we fixed beforehand, turned their energies into a call of growth on one surface, on the other, or with no selectivity. It was right for 22 of 50 published cases (44%), where always saying “no selectivity” is right for 25. Of the 25 selective cases it got 6 and had 3 backwards, and it called 9 of the other 25 selective. Where all the functionals agreed it was right for 19 of 38. On 24 further cases it got 11, as does that same guess. This tests the slabs, the energies and that rule together, and says nothing of any one energy's accuracy. The simpler comparisons of rates that are given here weren't tested themselves, and neither they nor the methods' agreement should be read as a forecast of whether or where a film grows. Each surface is one small, ideal patch, which is taken to stay as it is. A rate is that of the most reactive site that was found, however scarce, so a face with few such sites can seem as reactive as one with many. Steps, grain boundaries, dirt, later reactions, the precursor's decomposition in the gas and the growth of nuclei are left out, so a ratio of first steps' rates isn't a film's selectivity. This method's transition states missed our check against measurements: r²SCAN+rVV10 put 18 of 19, mostly of small molecules on silicon and metals, lower against the gas than experiments do, and was off by 0.38 eV on average (76% of their mean size, or 3.7 decades in a rate at 250 °C), and rev-vdW-DF2 by 0.30 eV (59%). A second check judged r²SCAN+rVV10's mean errors by pass marks that we fixed beforehand. Its measurements are mostly of small molecules, and its desorptions mostly of weakly bound ones, near 200 K. The 55 free-energy barriers to desorption from metals were 22% off, mostly too high, which passes, but is no better than guessing one value for all (rev-vdW-DF2 was 30% off, mostly too low, and misses). Without Au and Ag r²SCAN+rVV10's error is 32%, which would miss. The 31 on bare oxides and graphite were 18% off, which passes (rev-vdW-DF2 was 29% off, and misses). The 20 prefactors of desorption were 1.5 decades off, mostly too high, which only just passes, but is no better than guessing one value for all. The 16 free-energy barriers to a first reaction on metals were 26% off, mostly too low, which misses (rev-vdW-DF2 was 26% off, mostly too low, and misses). The 14 free-energy barriers to a layer's decomposition on metals were 51% off, mostly too high, which misses, and is no better than guessing one value for all (rev-vdW-DF2 was 50% off, and misses). The worst was four times too high, in a perfect layer that left its fragments no free site, and 3 more layers gave no value. The 10 chances that a precursor reacts at a collision were 4.2 decades off, too high in 8, which misses, and is no better than guessing one value for all (rev-vdW-DF2 was 4.0 decades off, too high in 8, and misses). About half of those references are our estimates from the dose that saturates a face, whereas the calculation is for its best site. The 12 chances that H₂ or CH₄ reacts at a collision with a metal were 1.6 decades off, too high in 12, which passes (rev-vdW-DF2 was 1.0 decades off, too high in 10, and passes). The 43 full layers' densities were 27% off, which misses. On metals the outcome was right for 42 of 43 molecules that react on heating, and 18 of 27 that leave whole, which misses. Another 5 of its slowest cases hadn't ended. No rate was checked for a precursor of Mo, Ru or Hf, on a native oxide, or for any precursor on a layer. The Al₂O₃ slab isn't in its lowest form. The values here count from the slab as it was prepared, unless they say otherwise.", "definitions": "Energies are electronic ones, in eV, with no zero-point term. A binding energy, a top and a reaction energy count from the surface and the molecule apart, and are negative where they lie lower. A reaction's top is its highest saddle, or what stands in for one, and its products may lie higher still. Its barrier is that top above the whole molecule's bound state, as it's given. No barrier was searched between that state and the gas or a path's start, so the desorption barrier is taken as the binding's size. A reaction's values are those of the site where its path was followed, and its product may lie lower at another. A table of the fastest reaction's rates takes each method's own fastest at each temperature. But on a layer each reaction's way in from the gas was followed too, and gives the top where it's the harder step. A layer's loss counts from the intact layer, with any co-reactant apart. It's that of one of the better-held molecules, so a weaker one may go sooner, and the last ones later. A method that has no value for it is given r²SCAN+rVV10's in the fates. Those and the uptakes are a freshly dosed layer's, before any co-reactant. A star marks what is bound to the surface, and ·H a molecule or ligand that has taken up a hydrogen.", "rates": {"about": "Rates are by transition-state theory, from each named method's energies on r²SCAN+rVV10's structures, with a value for each temperature. The spread is the range of the methods' logarithms. rev-vdW-DF2 and optB88-vdW are close kin, so their agreement shows little. Gases are ideal, with their translation, rigid rotation, symmetry number and spin. Calculated vibrations are r²SCAN+rVV10's harmonic ones, of the whole molecule and of the surface's light atoms that it engages. A small imaginary one counts as real, and any under 50 cm⁻¹ is raised to that. Estimated vibrations come from a rule of ours, which turns a gas's rigid motions into soft vibrations and is fitted to calculated ones, so their prefactors are only typical ones. On 919 calculated states, most of them outside that fit, it misses the free energy's thermal part by 12% on average (about 13-fold in a rate at 280 °C), and by far more with bulky ligands, so it's shifted to match a like calculated state where there is one. For a bulky precursor that is bonded or reacting on an insulator's layer, that shift instead comes from fits of ours to how tightly its structure is held, made on about 4,000 calculated states. With each face left out in turn, they miss those states' thermal part by 5% on average (about threefold in a rate at 250 °C). They're less sure in the most crowded states, and at a top that is no saddle. On a conductor's layer the same fits are used, and are less sure, since they were made on insulators. They're corrected there by half of their mean miss on the clean face, for that precursor or else for others. Every site is taken to cover 0.2 nm², to match the calculated one, to ignore its neighbours and to trap each molecule that strikes it while it's empty. Desorption follows from that by detailed balance. “At once” marks a constant over kT/h, about 10¹³ s⁻¹, where this theory fails and no spread is given. A reaction's rate is how fast an unreacted site is converted for good, if that were its only reaction. A product can fall back until its by-product leaves, or until a further step uses it up, which is assumed to take a second. Only the time that a site spends unreacted is counted, so a rate can exceed that step's. A layer's group that leaves as a molecule counts as lost only once it's in the gas. An H atom that splits off an arriving molecule on a metal is assumed not to return. The rate includes the wait for a molecule, so it can't exceed the collisions, and methods that all reach that limit may still differ on the barrier. Tunnelling, other conformers and a weakly bound molecule's free gliding are left out, so the spread isn't the whole error. These are single steps on an ideal face, and not rates of growth.", "celsius": [150, 250, 350], "pressures_Pa": {"precursor": 10, "inhibitor": 100, "co-reactant": 100}}, "surfaces": {"TiN(100)": {"is": "bare TiN(100)", "work_function_eV": {"r²SCAN+rVV10": 2.79}}, "Al₂O₃": {"is": "amorphous Al₂O₃ with 7.2 OH per nm²", "note": "This is one patch of 1.1 nm² of one glass, whose sites differ from each other and from other patches'.", "slab's_band_edges_from_the_vacuum_eV": {"r²SCAN+rVV10": {"highest_filled": -6.72, "lowest_empty": -2.13}, "HSE06-D3(BJ)": {"highest_filled": -7.6, "lowest_empty": -1.92}}}}, "precursor_on_the_clean_surfaces": {"Al₂O₃": {"whole_molecule": {"held_by": "no bond or hydrogen bond, going by distances", "shortest_distances_Å": {"its H to the face's Al": 2.77}, "bader_charge_of_the_bound_molecule_e": 0.02, "binding_energy_eV": {"r²SCAN+rVV10": -1.14, "rev-vdW-DF2": -0.96, "optB88-vdW": -1.32, "HSE06-D3(BJ)": -1.27, "spread": "0.36 eV (32%)"}, "vibrations": "calculated", "desorption": {"log10_prefactor_per_second_at_250_C": 18.2, "log10_rate_constant_per_second": {"r²SCAN+rVV10": [6.0, 8.3, 9.9], "rev-vdW-DF2": [8.1, 10.0, 11.3], "optB88-vdW": [3.8, 6.6, 8.4], "HSE06-D3(BJ)": [4.4, 7.1, 8.8], "spread": [4.3, 3.4, 2.9]}}}, "fastest_reaction_by_r²SCAN+rVV10_at_250_C": {"equation": "O–H* + Mo(PhEt)₂ → O–Mo(PhEt)(PhEt·H)*", "doubts": ["Some of these results are doubtful; see the notes after them."], "sort": "addition of the face's O–H to its PhEt ligand and its Mo", "lengths_at_its_top_Å": {"O–H, parting": 1.27, "H–C, forming": 1.35, "Mo–O, forming": 2.02}, "bader_charge_of_the_gas's_atoms_at_its_end_e": 0.69, "vibrations": "calculated", "log10_prefactor_per_second_at_250_C": 12.0, "notes_on_the_results": {"doubts": ["By r²SCAN+rVV10 at 250 °C its product mostly falls back, so its rate rests on the assumed further step, and would be higher if that is quicker.", "Its reaction energy is that of a lower form of the product, to which no way was calculated."]}}, "other_reactions": [{"equation": "Mo(PhEt)₂ → Mo(PhEt)* + PhEt", "doubts": ["Some of these results are doubtful; see the notes after them."], "notes_on_the_results": {"doubts": ["Its saddle is very loose, or another motion's."]}}]}}, "inhibitor_on_the_clean_surfaces": {"TiN(100)": {"cell": "1.16 nm², 104 atoms before the gas, 3×3 k-points and 510 eV", "whole_molecule": {"held_by": "2 bonds between its N and the face's Ti", "shortest_distances_Å": {"its N to the face's Ti": 2.5}, "its_most_stretched_bond": "Si–N, by 4%", "bader_charge_of_the_bound_molecule_e": -0.07, "binding_energy_eV": {"r²SCAN+rVV10": -1.43, "rev-vdW-DF2": -1.17, "optB88-vdW": -1.4, "spread": "0.26 eV (18%)"}, "vibrations": "calculated", "desorption": {"log10_prefactor_per_second_at_250_C": 20.5, "log10_rate_constant_per_second": {"r²SCAN+rVV10": [4.8, 7.8, 9.8], "rev-vdW-DF2": [7.9, 10.3, 11.9], "optB88-vdW": [5.2, 8.2, 10.1], "spread": [3.1, 2.5, 2.1]}}}, "fastest_reaction_by_r²SCAN+rVV10_at_250_C": {"equation": "SiMe₂(NMe₂)₂ → SiMe₂(NMe₂)* + NMe₂*", "doubts": ["Some of these results are doubtful; see the notes after them."], "sort": "scission of its Si–NMe₂ bond", "lengths_at_its_top_Å": {"Si–N, parting": 2.28}, "bader_charge_of_the_gas's_atoms_at_its_end_e": 0.17, "reaction_energy_eV": {"r²SCAN+rVV10": -1.52, "rev-vdW-DF2": -1.19, "optB88-vdW": -1.42, "spread": "0.33 eV (22%)"}, "vibrations": "calculated", "log10_prefactor_per_second_at_250_C": 11.1, "notes_on_the_results": {"doubts": ["Its reaction energy is that of a lower form of the product, to which no way was calculated."]}}, "other_reactions": [{"equation": "SiMe₂(NMe₂)₂ → C₆H₁₇N₂Si* + H*, by C–H scission, with the H going to the face's N", "r²SCAN+rVV10": {"reaction_energy_eV": -0.26}, "notes_on_the_results": {"doubts": ["At 250 °C its product mostly falls back."]}}, {"equation": "SiMe₂(NMe₂)₂ → C₆H₁₇N₂Si* + H*, by C–H scission, on the face's metal atoms", "r²SCAN+rVV10": {"reaction_energy_eV": -1.25}}]}, "Al₂O₃": {"cell": "1.11 nm², 111 atoms before the gas, 1×1 k-points and 540 eV", "whole_molecule": {"held_by": "1 bond between its N and the face's Al and 1 hydrogen bond between its N and the face's H", "shortest_distances_Å": {"its N to the face's Al": 2.14, "its N to the face's H": 1.72}, "its_most_stretched_bond": "Si–N, by 6%", "bader_charge_of_the_bound_molecule_e": 0.06, "binding_energy_eV": {"r²SCAN+rVV10": -1.41, "rev-vdW-DF2": -1.26, "optB88-vdW": -1.57, "HSE06-D3(BJ)": -1.4, "ωB97M-V": -1.52, "spread": "0.31 eV (22%)"}, "vibrations": "calculated", "desorption": {"log10_prefactor_per_second_at_250_C": 21.1, "log10_rate_constant_per_second": {"r²SCAN+rVV10": [6.0, 8.9, 10.8], "rev-vdW-DF2": [7.7, 10.3, 12.0], "optB88-vdW": [4.1, 7.4, 9.6], "HSE06-D3(BJ)": [6.1, 9.0, 10.9], "ωB97M-V": [4.6, 7.8, 9.9], "spread": [3.6, 2.9, 2.4]}}}, "fastest_reaction_by_r²SCAN+rVV10_at_250_C": {"equation": "O–H* + SiMe₂(NMe₂)₂ → O–SiMe₂(NMe₂)* + HNMe₂", "sort": "exchange of its NMe₂ with the face's O–H", "lengths_at_its_top_Å": {"O–H, parting": 1.28, "H–N, forming": 1.19, "Si–O, forming": 2.71}, "desorption_barrier_of_the_by_product_eV": {"r²SCAN+rVV10": 0.49, "rev-vdW-DF2": 0.39, "optB88-vdW": 0.53, "HSE06-D3(BJ)": 0.47, "ωB97M-V": 0.49, "spread": "0.14 eV (29%)"}, "vibrations": "calculated", "log10_prefactor_per_second_at_250_C": 11.7}, "other_reactions": [{"equation": "SiMe₂(NMe₂)₂ → SiMe₂(NMe₂)* + NMe₂*, with one of the face's OH pulled off it and onto the Si in the product's settled form, so that the unit has no bond to the face", "doubts": ["Some of these results are doubtful; see the notes after them."], "r²SCAN+rVV10": {"reaction_energy_eV": -1.44}, "notes_on_the_results": {"doubts": ["One of its bonds parts where no saddle was located, so its saddle is that of another stage.", "Its product is a neutral SiC₄H₁₃NO with no bond to the face, which could desorb. That wasn't calculated, so its rate isn't that of anything's staying, and leaves out any escape before that product falls back.", "Its reaction energy is that of a lower form of the product, to which no way was calculated."]}}]}}, "inhibitor_layers": {"TiN(100)": {"form": "a layer of SiC₄H₁₂N and C₂H₆N from SiMe₂(NMe₂)₂, held by Si–N and N–Ti bonds (SiMe₂(NMe₂)₂ → SiC₄H₁₂N* + C₂H₆N*)", "molecules_in_the_cell": 2, "molecules_per_nm2": 1.1, "height_Å": 4.0, "bonds_to_the_face_of_its_largest_fragment": {"Si–N": {"for_each_molecule": 1.0, "mean_Å": 1.73}, "N–Ti": {"for_each_molecule": 1.0, "mean_Å": 2.36}}, "share_of_the_face_hidden_from_above": 0.72, "widest_opening_from_above_Å": 2.9, "widest_opening_with_one_missing_Å": 9.0, "energy_of_adding_the_first_eV": {"r²SCAN+rVV10": -1.53, "rev-vdW-DF2": -1.19, "optB88-vdW": -1.41, "spread": "0.34 eV (22%)"}, "loss_by_heat": {"equation": "C₄H₁₂NSi* → CH₃* + C₃H₉NSi*", "doubts": ["Only the scission of one of each molecule's Si–C bonds was searched. Its other bonds may part far sooner.", "Some of these results are doubtful; see the notes after them."], "reaction_energy_eV": {"r²SCAN+rVV10": 1.44, "rev-vdW-DF2": 1.49, "optB88-vdW": 1.44, "spread": "0.05 eV (3%)"}, "vibrations": "calculated and estimated", "log10_rate_of_crossing_its_top_per_molecule_per_second": {"r²SCAN+rVV10": [-7.1, -3.3, -0.7], "rev-vdW-DF2": [-7.4, -3.5, -0.9], "optB88-vdW": [-7.6, -3.6, -1.0], "spread": [0.5, 0.3, 0.3]}, "notes_on_the_results": {"doubts": ["By r²SCAN+rVV10 at 250 °C its product mostly falls back, so its rate of crossing is an upper limit on its decomposing by this path.", "In C₄H₁₂NSi* → CH₃* + C₃H₉NSi* nothing was followed to the gas. Its products lie where the path ended, which may be far above their lowest places. So the molecule may decompose nearly as fast as it crosses that top."]}}, "loss_by_H₂": {"equation": "C₄H₁₂NSi* + H₂ → C₄H₁₃NSi + H*", "reaction_energy_with_the_by_product_in_the_gas_eV": {"r²SCAN+rVV10": 2.09, "rev-vdW-DF2": 1.86, "optB88-vdW": 2.05, "spread": "0.23 eV (11%)"}, "vibrations": "calculated", "log10_rate_per_molecule_per_second": {"r²SCAN+rVV10": [-24.6, -19.1, -15.4], "rev-vdW-DF2": [-23.7, -18.4, -14.8], "optB88-vdW": [-23.7, -18.4, -14.8], "spread": [0.9, 0.7, 0.6]}, "notes_on_the_results": {"doubts": ["Bonds other than its own changed too, and the energies include that."]}}}, "Al₂O₃": {"form": "a layer of SiC₄H₁₂N from SiMe₂(NMe₂)₂, held by Si–O bonds, in place of some of the face's H (SiMe₂(NMe₂)₂ + H* → SiC₄H₁₂N* + C₂H₇N)", "molecules_in_the_cell": 2, "molecules_per_nm2": 1.8, "height_Å": 3.6, "bonds_to_the_face": {"Si–O": {"for_each_molecule": 1.0, "mean_Å": 1.65}}, "hydrogen_bonds": {"the face's O–H to its N": {"for_each_molecule": 1.0, "mean_Å": 2.12}}, "share_of_the_face_hidden_from_above": 0.73, "widest_opening_from_above_Å": 3.0, "widest_opening_with_one_missing_Å": 7.0, "face's_protons_left_in_the_cell": {"O–H": 6}, "energy_of_adding_the_first_eV": {"r²SCAN+rVV10": -1.49, "rev-vdW-DF2": -1.36, "optB88-vdW": -1.55, "HSE06-D3(BJ)": -1.55, "ωB97M-V": -1.46, "spread": "0.19 eV (13%)"}, "loss_by_heat": {"equation": "C₄H₁₂NOSi* + H* → C₄H₁₃NOSi", "doubts": ["Some of these results are doubtful; see the notes after them."], "note": "In r²SCAN+rVV10 its top is crossed far faster than this, and the rate is set by the escape of what leaves.", "reaction_energy_with_the_by_product_adsorbed_eV": {"r²SCAN+rVV10": 0.38, "rev-vdW-DF2": 0.32, "optB88-vdW": 0.3, "HSE06-D3(BJ)": 0.41, "ωB97M-V": 0.39, "spread": "0.11 eV (29%)"}, "reaction_energy_with_the_by_product_in_the_gas_eV": {"r²SCAN+rVV10": 1.76, "rev-vdW-DF2": 1.56, "optB88-vdW": 1.81, "HSE06-D3(BJ)": 1.86, "ωB97M-V": 1.78, "spread": "0.30 eV (17%)"}, "vibrations": "calculated", "log10_rate_per_molecule_per_second": {"r²SCAN+rVV10": [-0.3, 3.5, 6.0], "rev-vdW-DF2": [2.1, 5.4, 7.7], "optB88-vdW": [-0.9, 3.0, 5.6], "HSE06-D3(BJ)": [-1.5, 2.5, 5.2], "ωB97M-V": [-0.5, 3.3, 5.9], "spread": [3.6, 2.9, 2.5]}, "notes_on_the_results": {"doubts": ["The layer is crowded, in that its weakest molecule gains 0.3 eV less than a lone one in r²SCAN+rVV10. Any one molecule's loss can relieve that, so a fast loss may only thin the layer."]}}, "loss_by_H₂": {"equation": "C₄H₁₂NOSi* + H₂ → C₄H₁₃NOSi + H*", "doubts": ["Where a top has no imaginary vibration, its softest one is taken as the reaction's.", "Some of these results are doubtful; see the notes after them."], "reaction_energy_with_the_by_product_in_the_gas_eV": {"r²SCAN+rVV10": 2.37, "rev-vdW-DF2": 2.23, "optB88-vdW": 2.53, "HSE06-D3(BJ)": 2.31, "ωB97M-V": 2.36, "spread": "0.30 eV (13%)"}, "vibrations": "calculated", "log10_rate_per_molecule_per_second": {"r²SCAN+rVV10": [-19.6, -15.1], "rev-vdW-DF2": [-19.4, -15.1, -12.1], "optB88-vdW": [-20.8, -15.6, -12.5], "HSE06-D3(BJ)": [-18.8, -11.6], "ωB97M-V": [-19.1, -14.6, -11.7]}, "notes_on_the_results": {"doubts": ["Its top has no imaginary vibration among the atoms that were moved, so it's very flat, or needs more of the face to move.", "The layer is crowded, in that its weakest molecule gains 0.3 eV less than a lone one in r²SCAN+rVV10. Any one molecule's loss can relieve that, so a fast loss may only thin the layer."]}}}}, "precursor_on_a_full_layer": {"TiN(100)": {"note": "These take the layer as given, though r²SCAN+rVV10 doesn't show it to stay at 350 °C.", "cell": "1.78 nm², with 214 atoms in the slab and its layer, 2×2 k-points and a cutoff of 510 eV", "not_searched": ["The clean face's reaction Mo(PhEt)₂ → C₁₆H₁₉Mo* + H*, by C–H scission, with the H going to the face's N wasn't searched here."], "whole_molecule": {"held_by": "no bond or hydrogen bond, going by distances", "shortest_distances_Å": {"its H to the face's Ti": 3.08}, "height_of_its_Mo_above_the_undisturbed_layer's_highest_heavy_atom_Å": 2.9, "bader_charge_of_the_bound_molecule_e": -0.01, "binding_energy_eV": {"r²SCAN+rVV10": -0.83, "rev-vdW-DF2": -0.66, "optB88-vdW": -1.01, "spread": "0.35 eV (42%)"}, "vibrations": "estimated", "desorption": {"log10_prefactor_per_second_at_250_C": 18.4, "log10_rate_constant_per_second": {"r²SCAN+rVV10": [9.9, 11.6, 12.6], "rev-vdW-DF2": [11.9, "at once", "at once"], "optB88-vdW": [7.7, 9.8, 11.2], "spread": [4.2, null, null]}}}, "fastest_reaction_by_r²SCAN+rVV10_at_250_C": {"equation": "Mo(PhEt)₂ → C₁₆H₁₉Mo* + H*, by C–H scission, on the face's metal atoms", "doubts": ["Some of these results are doubtful; see the notes after them."], "sort": "scission of one of its C–H bonds on the face's metal atoms", "lengths_at_its_top_Å": {"C–H, parting": 1.68}, "vibrations": "estimated", "log10_prefactor_per_second_at_250_C": 12.0, "notes_on_the_results": {"doubts": ["By r²SCAN+rVV10 at 250 °C its H could return within a second, so its rate holds only if that H is carried off."]}}}, "Al₂O₃": {"note": "These take the layer as given, though r²SCAN+rVV10 doesn't show it to stay at 250 or 350 °C.", "cell": "1.11 nm², with 145 atoms in the slab and its layer, 1×1 k-points and a cutoff of 540 eV", "doubts": ["Some of these results are doubtful; see the notes after them."], "not_searched": ["The clean face's reaction Mo(PhEt)₂ → Mo(PhEt)* + PhEt wasn't searched here."], "whole_molecule": {"held_by": "no bond or hydrogen bond, going by distances", "shortest_distances_Å": {"its H to the face's O": 2.43}, "height_of_its_Mo_above_the_undisturbed_layer's_highest_heavy_atom_Å": 2.7, "bader_charge_of_the_bound_molecule_e": 0.0, "binding_energy_eV": {"r²SCAN+rVV10": -0.83, "rev-vdW-DF2": -0.74, "optB88-vdW": -1.08, "HSE06-D3(BJ)": -0.88, "spread": "0.34 eV (41%)"}, "vibrations": "estimated", "desorption": {"log10_prefactor_per_second_at_250_C": 18.4, "log10_rate_constant_per_second": {"r²SCAN+rVV10": [9.9, 11.6, 12.7], "rev-vdW-DF2": [11.0, 12.4, "at once"], "optB88-vdW": [7.0, 9.2], "HSE06-D3(BJ)": [9.3, 11.1]}}}, "other_reactions": [{"equation": "O–H* + Mo(PhEt)₂ → O–Mo(PhEt)(PhEt·H)*", "doubts": ["Some of these results are doubtful; see the notes after them."], "notes_on_the_results": {"doubts": ["At 250 °C its product mostly falls back.", "Its saddle wasn't followed down to the reactants and the products."]}}], "notes_on_the_results": {"doubts": ["The bound precursor comes within 2.5 Å of its periodic image, so its energy includes that contact."]}}}, "precursor_on_a_layer_with_one_molecule_missing": {"TiN(100)": {"note": "These take the layer as given, though r²SCAN+rVV10 doesn't show it to stay at 350 °C.", "cell": "1.78 nm², with 187 atoms in the slab and its layer, 2×2 k-points and a cutoff of 510 eV", "not_searched": ["The clean face's reaction Mo(PhEt)₂ → C₁₆H₁₉Mo* + H*, by C–H scission, with the H going to the face's N wasn't searched here."], "whole_molecule": {"held_by": "bonding of its Mo to the face's N, bonding of its H to the face's Ti and bonding of its C to the face's Ti", "shortest_distances_Å": {"its C to the face's Ti": 2.38, "its H to the face's Ti": 1.88, "its Mo to the face's N": 2.17}, "height_of_its_Mo_above_the_undisturbed_layer's_highest_heavy_atom_Å": -0.8, "bader_charge_of_the_bound_molecule_e": -0.29, "binding_energy_eV": {"r²SCAN+rVV10": -0.85, "rev-vdW-DF2": -0.65, "optB88-vdW": -0.97, "spread": "0.32 eV (38%)"}, "vibrations": "estimated", "desorption": {"log10_prefactor_per_second_at_250_C": 18.0, "log10_rate_constant_per_second": {"r²SCAN+rVV10": [8.8, 10.6, 11.8], "rev-vdW-DF2": [11.2, 12.5, "at once"], "optB88-vdW": [7.4, 9.4, 10.8], "spread": [3.8, 3.1, null]}}}}, "Al₂O₃": {"note": "These take the layer as given, though r²SCAN+rVV10 doesn't show it to stay at 250 or 350 °C.", "cell": "1.11 nm², with 128 atoms in the slab and its layer, 1×1 k-points and a cutoff of 540 eV", "doubts": ["Some of these results are doubtful; see the notes after them."], "not_searched": ["The clean face's reaction Mo(PhEt)₂ → Mo(PhEt)* + PhEt wasn't searched here."], "whole_molecule": {"held_by": "no bond or hydrogen bond, going by distances", "shortest_distances_Å": {"its Mo to the face's H": 2.76}, "height_of_its_Mo_above_the_undisturbed_layer's_highest_heavy_atom_Å": 0.1, "bader_charge_of_the_bound_molecule_e": 0.05, "binding_energy_eV": {"r²SCAN+rVV10": -1.34, "rev-vdW-DF2": -1.16, "optB88-vdW": -1.62, "HSE06-D3(BJ)": -1.43, "spread": "0.46 eV (34%)"}, "vibrations": "estimated", "desorption": {"log10_prefactor_per_second_at_250_C": 18.4, "log10_rate_constant_per_second": {"r²SCAN+rVV10": [3.8, 6.6, 8.5], "rev-vdW-DF2": [6.0, 8.4, 10.0], "optB88-vdW": [0.5, 3.9, 6.2], "HSE06-D3(BJ)": [2.7, 5.8, 7.8], "spread": [5.5, 4.5, 3.8]}}}, "fastest_reaction_by_r²SCAN+rVV10_at_250_C": {"equation": "O–H* + Mo(PhEt)₂ → O–Mo(PhEt)(PhEt·H)*", "doubts": ["Some of these results are doubtful; see the notes after them."], "sort": "addition of the face's O–H to its PhEt ligand and its Mo", "lengths_at_its_top_Å": {"O–H, parting": 1.25, "H–C, forming": 1.38, "Mo–O, forming": 2.08}, "reaction_energy_eV": {"r²SCAN+rVV10": -0.25, "rev-vdW-DF2": -0.14, "optB88-vdW": -0.63, "HSE06-D3(BJ)": -0.12, "spread": "0.51 eV (204%)"}, "vibrations": "estimated", "log10_prefactor_per_second_at_250_C": 12.1, "notes_on_the_results": {"doubts": ["By r²SCAN+rVV10 at 250 °C its product mostly falls back, so its rate rests on the assumed further step, and would be higher if that is quicker.", "Its saddle wasn't followed down to the reactants and the products."]}}, "notes_on_the_results": {"doubts": ["The bound precursor comes within 2.3 Å of its periodic image, so its energy includes that contact."]}}}, "run_times": {"about": "Measured hours of all the calculations that this pair draws on, most of which other records share. A card is a GPU.", "programs": ["dft", "dft", "PET-MAD-S 1.6.0", "dft-python", "simple-dftd3 1.7"], "r²SCAN+rVV10": {"core_hours": 2506.27}, "rev-vdW-DF2": {"core_hours": 158.49}, "optB88-vdW": {"core_hours": 177.45}, "HSE06-D3(BJ)": {"core_hours": 10.62, "card_hours": 0.25}, "ωB97M-V": {"core_hours": 2.51, "card_hours": 0.26}, "searches, and other runs": {"core_hours": 1078.22, "card_hours": 0.42}}}